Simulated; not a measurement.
{"material": "amorphous Ti₀.₇Si₀.₃O₁.₂₂N₀.₅₂ on GaN", "family": "amorphous insulators on GaN and silicon carbide", "design": {"channel": "GaN", "host": "Ti", "guest": "Si", "share": 0.3, "nitrogen": 0.3}, "what": "one cell of amorphous Ti₀.₇Si₀.₃O₁.₂₂N₀.₅₂", "formula": "Ti28N20O50Si12", "method": "Quenched from the melt with the learned potential PET-MAD, which also gave the vibrations, and relaxed with its cell in r²SCAN (our DFT code). The gap with vibrations is from one snapshot, so its difference from the gap at rest is noisy. A gap is at Γ. It passes over one filled level for every 20 anions, and up to as many empty ones that are spread over fewer than ten atoms. The number of empty levels that are passed over is 0 in r²SCAN, 0 in HSE06, and in dielectric-dependent PBE0 0 at rest and 1 in the snapshot. So those four gaps may not all end on the same level. With no empty level passed over in each, and the same filled ones, the gaps would be 2.53, 3.51, 3.82 and 3.62 eV. Our DFT code is version 0.2.0, and VASP is version 6.6.1, in our patched build r10. PET-MAD gives forces in two ways, as the gradient of its energy and by a quicker direct prediction, which needn't agree with it. This cell was quenched with the gradient, and the glasses in the method's own check against measurements with the direct forces. The optical permittivity is from r²SCAN in VASP.", "check_against_measurements": {"summary": "Barriers for holes were compared with 18 photoemission values from three groups, mostly of simple oxides on GaN. A change of insulator within one group's values was 0.63 eV off, against 1.03 eV for predicting no change, but among the metal oxides alone it was hardly better than predicting no change. Barriers for electrons failed the same check (1.6 eV off, no better than no change), and oxynitrides, the interface's own dipole and the other properties are unchecked.", "properties": {"barrier for holes": {"bar": "missed, with an error in a change of 0.63 eV, where 0.5 was allowed and predicting no change gives 1.03", "least_change_taken_as_resolved": "0.65 eV"}}, "failed": {"barrier for electrons": "an error in a change of 1.63 eV, against a bar of 0.50 and 1.60 for predicting no change"}}, "known_limit": "Against 12 measured cases on GaN and SiC, ten of this method's conduction edges were within about 0.8 eV, as often high as low. MgO's was about 3 eV too low, and that of an oxide of Al and Ti 1.5 eV too high. So a change in the barrier for electrons between insulators was no better than predicting none.", "caveats": ["By our own rule, a cell is partly crystallised if its cations' strongest Bragg peak is over half a perfect crystal's. Glassy ones have 0.15 to 0.4 of it, and some lie between.", "The hybrid's gaps of these glasses can miss those of real films by about 2 eV either way. Silica's is 9.9 eV against a measured 8.9 (Afanas'ev and Stesmans, 2000), and MgO's barriers on GaN are 2.3 eV for holes and 0.1 for electrons, against a measured 1.2 and 2.8 (Supardan and colleagues, 2019)."], "quench_ps": 13.8, "partly_crystallised": false, "density_g_cm3": 3.291, "optical_permittivity_zz": 5.07, "gap_ev": {"r2scan": 2.529, "hse06": 3.512, "dielectric_dependent_pbe0": 3.822, "dielectric_dependent_pbe0_with_vibrations": 3.635}, "cations": {"Si": {"anions_around": 4.0, "median_bond_angstrom": 1.658}, "Ti": {"anions_around": 5.25, "median_bond_angstrom": 1.937}}, "largest_force_left_ev_angstrom": 0.053, "structure_from_learned_potential": {"lattice_angstrom": [[11.183, 0.0, 0.0], [0.0, 11.183, 0.0], [0.0, 0.0, 11.183]], "sites_fractional": [["Si", 0.7333, 0.9135, 0.4631], ["O", 0.1623, 0.4619, 0.8386], ["O", 0.6682, 0.2059, 0.4826], ["Si", 0.1316, 0.4313, 0.5551], ["N", 0.91, 0.1598, 0.5616], ["N", 0.5351, 0.4053, 0.1839], ["N", 0.5031, 0.1251, 0.6467], ["Ti", 0.6338, 0.8123, 0.8738], ["O", 0.8749, 0.9148, 0.4456], ["O", 0.3339, 0.9043, 0.3218], ["O", 0.3199, 0.8614, 0.0598], ["O", 0.7044, 0.3483, 0.9772], ["O", 0.5382, 0.6295, 0.5555], ["N", 0.032, 0.1996, 0.8147], ["Ti", 0.353, 0.9143, 0.8935], ["Si", 0.7957, 0.259, 0.5305], ["Ti", 0.17, 0.7801, 0.0663], ["O", 0.449, 0.4927, 0.9492], ["Si", 0.5627, 0.9813, 0.6499], ["Ti", 0.1644, 0.9026, 0.3265], ["O", 0.5897, 0.9469, 0.7916], ["Si", 0.2811, 0.2471, 0.0909], ["Ti", 0.0853, 0.6104, 0.3032], ["O", 0.5642, 0.2551, 0.8433], ["Ti", 0.0708, 0.1445, 0.5017], ["O", 0.1336, 0.3029, 0.4787], ["O", 0.4173, 0.5657, 0.7319], ["N", 0.1875, 0.9464, 0.8759], ["O", 0.8235, 0.4088, 0.1764], ["Ti", 0.8818, 0.544, 0.68], ["Ti", 0.386, 0.8093, 0.4669], ["O", 0.5696, 0.1374, 0.2309], ["N", 0.1328, 0.7449, 0.6997], ["O", 0.0028, 0.4206, 0.9889], ["Ti", 0.7293, 0.2809, 0.8103], ["Ti", 0.0201, 0.3662, 0.8159], ["N", 0.9072, 0.6721, 0.8002], ["Ti", 0.1669, 0.9139, 0.7068], ["O", 0.1107, 0.9294, 0.1729], ["N", 0.4869, 0.8683, 0.5784], ["N", 0.1691, 0.1491, 0.0627], ["Ti", 0.8379, 0.4396, 0.0197], ["Si", 0.6206, 0.0065, 0.217], ["N", 0.4298, 0.2322, 0.0647], ["N", 0.658, 0.5518, 0.3558], ["Si", 0.531, 0.229, 0.5303], ["Ti", 0.5077, 0.5461, 0.2743], ["Ti", 0.8085, 0.4718, 0.3233], ["Ti", 0.1533, 0.7087, 0.5422], ["O", 0.815, 0.5971, 0.0111], ["Ti", 0.3139, 0.4374, 0.7802], ["N", 0.2848, 0.2767, 0.2429], ["O", 0.6617, 0.9617, 0.3489], ["Ti", 0.868, 0.9516, 0.1062], ["Ti", 0.8916, 0.7663, 0.3628], ["Si", 0.9793, 0.7668, 0.7048], ["O", 0.1325, 0.0699, 0.6273], ["Ti", 0.466, 0.7227, 0.7075], ["O", 0.5282, 0.9042, 0.1685], ["N", 0.2515, 0.6391, 0.9929], ["O", 0.7877, 0.818, 0.9582], ["O", 0.2193, 0.8635, 0.5141], ["O", 0.0122, 0.7367, 0.016], ["N", 0.4739, 0.7479, 0.9057], ["O", 0.4536, 0.6484, 0.1289], ["O", 0.9149, 0.0709, 0.2054], ["N", 0.1171, 0.0552, 0.3666], ["O", 0.3397, 0.8454, 0.744], ["N", 0.918, 0.5989, 0.3214], ["O", 0.8432, 0.3555, 0.4334], ["O", 0.7929, 0.1371, 0.7972], ["O", 0.0622, 0.7708, 0.3858], ["Ti", 0.0946, 0.0813, 0.9307], ["N", 0.9783, 0.9185, 0.7179], ["O", 0.6348, 0.7241, 0.7446], ["Ti", 0.1611, 0.3608, 0.3079], ["Ti", 0.1564, 0.497, 0.0172], ["O", 0.8686, 0.8227, 0.217], ["O", 0.4042, 0.4854, 0.3861], ["O", 0.9545, 0.6877, 0.5799], ["O", 0.9595, 0.0104, 0.9809], ["O", 0.5084, 0.3652, 0.5831], ["O", 0.3218, 0.6713, 0.5425], ["O", 0.7495, 0.3232, 0.6545], ["O", 0.203, 0.7249, 0.2173], ["O", 0.7209, 0.762, 0.4558], ["O", 0.2514, 0.3742, 0.0229], ["O", 0.8551, 0.4198, 0.8239], ["Si", 0.4529, 0.1782, 0.7851], ["Ti", 0.9334, 0.0861, 0.7161], ["O", 0.4467, 0.2201, 0.4152], ["N", 0.2681, 0.4391, 0.621], ["O", 0.0421, 0.2704, 0.2579], ["N", 0.1351, 0.5313, 0.4371], ["Ti", 0.5286, 0.3551, 0.0183], ["O", 0.6945, 0.9762, 0.5859], ["Ti", 0.4636, 0.2605, 0.2513], ["Si", 0.666, 0.627, 0.4884], ["Ti", 0.4158, 0.4977, 0.5503], ["Si", 0.8854, 0.7078, 0.9468], ["N", 0.0143, 0.4409, 0.6518], ["O", 0.7168, 0.0031, 0.1085], ["O", 0.4618, 0.7222, 0.3378], ["O", 0.7595, 0.5592, 0.5753], ["Si", 0.4077, 0.6306, 0.988], ["O", 0.4061, 0.0667, 0.8655], ["O", 0.1319, 0.4926, 0.1919], ["Ti", 0.4089, 0.8077, 0.2021], ["Ti", 0.0692, 0.1109, 0.2096], ["O", 0.3475, 0.2779, 0.7873]]}, "structure_after_r2scan": {"lattice_angstrom": [[11.37, 0.14, 0.146], [0.14, 10.922, 0.236], [0.146, 0.236, 11.214]], "sites_fractional": [["Si", 0.7227, 0.9143, 0.459], ["O", 0.1527, 0.4655, 0.8403], ["O", 0.6745, 0.2094, 0.4906], ["Si", 0.1312, 0.429, 0.557], ["N", 0.9142, 0.1547, 0.5769], ["N", 0.5343, 0.4088, 0.1817], ["N", 0.4989, 0.1301, 0.6484], ["Ti", 0.6321, 0.8043, 0.8666], ["O", 0.8622, 0.9224, 0.4426], ["O", 0.3257, 0.907, 0.3047], ["O", 0.3195, 0.8611, 0.0584], ["O", 0.7042, 0.341, 0.9814], ["O", 0.5366, 0.6287, 0.5548], ["N", 0.0427, 0.1904, 0.8209], ["Ti", 0.3574, 0.9092, 0.8907], ["Si", 0.7989, 0.256, 0.5407], ["Ti", 0.1655, 0.7827, 0.0453], ["O", 0.4554, 0.4954, 0.9513], ["Si", 0.5513, 0.9812, 0.6435], ["Ti", 0.1577, 0.9007, 0.3155], ["O", 0.5729, 0.9403, 0.785], ["Si", 0.285, 0.251, 0.0938], ["Ti", 0.078, 0.6138, 0.2966], ["O", 0.566, 0.2485, 0.8458], ["Ti", 0.0728, 0.1396, 0.5078], ["O", 0.1437, 0.297, 0.4881], ["O", 0.4077, 0.5734, 0.73], ["N", 0.1839, 0.928, 0.8882], ["O", 0.8211, 0.3944, 0.1841], ["Ti", 0.8783, 0.536, 0.6795], ["Ti", 0.3839, 0.8162, 0.4549], ["O", 0.5893, 0.1531, 0.2204], ["N", 0.1332, 0.7325, 0.6915], ["O", 0.0028, 0.4077, 0.9958], ["Ti", 0.7293, 0.2743, 0.8185], ["Ti", 0.0199, 0.3606, 0.8218], ["N", 0.9107, 0.657, 0.7995], ["Ti", 0.1649, 0.9027, 0.7163], ["O", 0.0912, 0.949, 0.1692], ["N", 0.4791, 0.8701, 0.5717], ["N", 0.1731, 0.1568, 0.0663], ["Ti", 0.8391, 0.4251, 0.0275], ["Si", 0.629, 0.0137, 0.2091], ["N", 0.4319, 0.232, 0.0691], ["N", 0.6585, 0.5478, 0.3569], ["Si", 0.5358, 0.2329, 0.5304], ["Ti", 0.5119, 0.5492, 0.2731], ["Ti", 0.8104, 0.4684, 0.325], ["Ti", 0.1577, 0.7043, 0.5324], ["O", 0.8189, 0.5872, 0.0192], ["Ti", 0.3043, 0.4479, 0.7794], ["N", 0.2856, 0.2756, 0.2452], ["O", 0.65, 0.96, 0.3445], ["Ti", 0.894, 0.9712, 0.1243], ["Ti", 0.8923, 0.769, 0.3749], ["Si", 0.9811, 0.7561, 0.7027], ["O", 0.1381, 0.0593, 0.6313], ["Ti", 0.4687, 0.7264, 0.704], ["O", 0.5304, 0.9259, 0.1539], ["N", 0.2523, 0.6416, 0.9874], ["O", 0.7783, 0.8036, 0.941], ["O", 0.2181, 0.8616, 0.4985], ["O", 0.0111, 0.7252, 0.0059], ["N", 0.4711, 0.7497, 0.9035], ["O", 0.4505, 0.6527, 0.1277], ["O", 0.9191, 0.1121, 0.1954], ["N", 0.1101, 0.0536, 0.3693], ["O", 0.3346, 0.847, 0.7414], ["N", 0.9157, 0.5988, 0.3228], ["O", 0.8494, 0.3549, 0.4422], ["O", 0.797, 0.1272, 0.8101], ["O", 0.06, 0.7706, 0.3887], ["Ti", 0.1006, 0.0755, 0.9435], ["N", 0.9814, 0.9091, 0.7257], ["O", 0.6334, 0.7159, 0.7402], ["Ti", 0.1684, 0.3665, 0.316], ["Ti", 0.1484, 0.5001, 0.0152], ["O", 0.885, 0.8293, 0.2264], ["O", 0.4056, 0.4875, 0.3826], ["O", 0.9474, 0.6888, 0.5785], ["O", 0.9609, 0.0035, 0.9754], ["O", 0.5076, 0.37, 0.5793], ["O", 0.3231, 0.6709, 0.5225], ["O", 0.7509, 0.3216, 0.6626], ["O", 0.1785, 0.735, 0.2058], ["O", 0.7184, 0.7601, 0.4555], ["O", 0.255, 0.3836, 0.0236], ["O", 0.8565, 0.4086, 0.8301], ["Si", 0.4538, 0.1818, 0.7876], ["Ti", 0.9379, 0.079, 0.7334], ["O", 0.4594, 0.2172, 0.4144], ["N", 0.263, 0.4479, 0.6212], ["O", 0.0438, 0.2865, 0.2782], ["N", 0.1349, 0.5304, 0.4337], ["Ti", 0.5319, 0.3543, 0.019], ["O", 0.6822, 0.974, 0.5815], ["Ti", 0.4664, 0.2612, 0.2508], ["Si", 0.6645, 0.622, 0.488], ["Ti", 0.4124, 0.5038, 0.545], ["Si", 0.8838, 0.6983, 0.9427], ["N", 0.0138, 0.434, 0.6545], ["O", 0.7372, 0.9985, 0.1154], ["O", 0.4691, 0.7319, 0.3298], ["O", 0.7574, 0.5541, 0.5764], ["Si", 0.4068, 0.6315, 0.9898], ["O", 0.3978, 0.069, 0.8686], ["O", 0.1325, 0.4949, 0.1904], ["Ti", 0.4178, 0.8212, 0.1909], ["Ti", 0.0735, 0.1329, 0.2157], ["O", 0.3528, 0.2889, 0.7916]]}, "run_times": ["r²SCAN and HSE06 on the channel's crystal in our DFT code (4 atoms): 11 s on 16 vCPUs (Intel Xeon).", "melt and quench of the insulator on the channel with PET-MAD, 10 runs (294 atoms): 707 to 3,909 s each on 16 vCPUs (AMD EPYC, Intel Xeon).", "r²SCAN relaxation of the stack in our DFT code, 10 runs (384 atoms): 303 to 1,377 s each on 16 vCPUs (AMD EPYC, Intel Xeon).", "melt, quench and vibrations of the glass with PET-MAD, on its energy's gradient, 6 runs (110 atoms): 3,798 to 5,255 s each on 4 vCPUs (AMD EPYC, Intel Xeon).", "r²SCAN relaxation of the glass in our DFT code, 6 runs (110 atoms): 140 to 404 s each on 16 vCPUs (AMD EPYC, Intel Xeon).", "levels of the glass in our DFT code, once with HSE06 and twice with dielectric-dependent PBE0, 6 runs (110 atoms): 355 to 1,153 s each on 16 vCPUs (AMD EPYC, Intel Xeon)."]}